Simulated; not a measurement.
{"molecule": "Ni(OMe)2", "what": "How dimethoxonickel ionises, takes up an electron and breaks into ions, in the gas", "formula": "C2H6NiO2", "ligands": {"OMe": "methoxo"}, "about": "Each species is calculated as one molecule in vacuum, in its lowest form found. Molecules are chosen to fill series, and some have never been made.", "series": ["The ions of M(OMe)2, in the gas", "The ions of NiX2, in the gas", "Ions by the loss of OMe from M(OMe)2, in the gas", "Ions by the loss of X from NiX2, in the gas"], "method": {"program": "PySCF 2.15.1, with density fitting. Our own code converges most of its orbitals, by direct minimisation, moves the atoms, and does some of its sums in a faster order.", "structures": "Relaxed in ωB97X-D3(BJ) and def2-TZVP (def2-SVP on C and H past 12 atoms), with core potentials beyond Kr, and with diffuse s and p functions for an anion. Differences of its forces gave the harmonic vibrations. Hirshfeld's charges and spins rest on spherical, spin-restricted Hartree–Fock atoms in their ground configurations, with fractional fillings.", "search": "A neutral's shapes, conformers and spins were searched with the learned potential OrbMol-v2, and then with DFT. Each ion was relaxed in its likely spins, first in def2-SVP, from the neutral's structure, from forms that the potential proposed and, with up to 8 atoms, from stretched and bent ones. It's the lowest form that any start reached, even if its bonds changed. Other isomers weren't searched for, and may lie lower.", "energies": "Differences of single points on those structures, with all electrons and scalar relativity (X2C), in x2c-TZVPPall with diffuse s, p and d functions (on H, x2c-TZVPall with a diffuse s). Each electronic state is the lowest found in ωB97X-D3(BJ), and the other methods start from it. Open shells are unrestricted, and so is a singlet where that was found to lower it. The main method is ωB97M-V, whose VV10 term is added after convergence, and B2GP-PLYP is a double hybrid. Each species has the spin that is lowest in ωB97M-V, unless all three other functionals put another lower. PBE0, and r²SCAN more so, tend to spread a hole or an extra electron too widely, which makes such ions too stable. An anion counts only if it holds its electron, in ωB97M-V and at its own structure, since the energy of one that doesn't depends on the basis.", "CCSD(T)": "On BHandHLYP's determinant of the same state, in x2c-QZVPPall with diffuse s to f functions (on H, x2c-TZVPPall with diffuse s and p). The empty orbitals are cut to the natural ones with fillings over about 10⁻⁴, and MP2 adds the rest. The valence is correlated, with the outer core of groups 1 to 12 and the filled d shell of groups 13 and 14. It isn't extrapolated to a complete basis.", "shared_terms": "Every method's value includes the same spin–orbit shift, from two-component X2C with Boettger's screening, in a split-valence basis, with 30% exact and 70% non-collinear Slater exchange, whose spin part is scaled where a transition metal's spin would otherwise change. In tests that scaling itself lowered a state by up to 0.14 eV (2% of an ionisation energy), and which states had it isn't recorded. The shift can also miss much of a degenerate level's lowering, which matters most in small radicals of heavy metals. Adiabatic values and thresholds are for 0 K, with the same unscaled zero-point energies. Vertical ones have none. An affinity is positive where the anion lies below the neutral.", "neutrals_whose_search_was_refined_in_PBE0-D3(BJ)_in_dft": ["OCH3"]}, "checks_against_measurements": ["On 24 measured vertical ionisation energies of transition metals' compounds (d⁰ and d¹⁰ halides and oxides, metallocenes and two carbonyls), ωB97M-V is off by a mean of 0.22 eV (2.3%), which passes the limit of 5% that was set beforehand, as do its trends. It had no case like this one, so this counts as unchecked.", "On 23 measured adiabatic ionisation energies of transition metals' compounds (small oxides, carbonyls, Cp compounds and three monofluorides), ωB97M-V is off by a mean of 0.22 eV (2.9%), which passes the limit of 5% that was set beforehand, as do its trends. It had no case like this one, so this counts as unchecked.", "On 36 measured adiabatic electron affinities of transition metals' compounds (mostly oxides and carbonyls, with only two halides), ωB97M-V is off by a mean of 0.20 eV (9.8%), which passes the limit of 12% that was set beforehand, as do its trends. It had no case like this one, so this counts as unchecked.", "On 14 measured vertical detachment energies (two thirds of them of metal halides' closed-shell anions), ωB97M-V is off by a mean of 0.13 eV (2.7%), but that is too few to judge. It gave no value for 1 more. Its mean signed error is -2.0%, and its largest is 0.22 eV. Its differences between related molecules are 17% off, and 5 of the 5 that are clearly not zero have the right sign. The other methods' mean errors are PBE0-D3(BJ) 11.1% on 14, r²SCAN-D4 15.0% on 14, B2GP-PLYP-D3(BJ) 5.4% on 14, CCSD(T) 1.2% on 14.", "On 16 measured thresholds of dissociative ionisation (of halomethanes, three hydrides and three carbonyls), ωB97M-V is off by a mean of 0.25 eV (2.1%), which passes the limit of 3% that was set beforehand, as do its trends. It had no case like this one, so this counts as unchecked.", "Vertical affinities and the other thresholds have no check of their own."], "check_of_the_search": "120 of these molecules, of up to 25 atoms, were drawn at random and calculated again from other starts, with twice the search. Of 63 main-group ones, 59 kept their ionisation energies and adiabatic affinity within 0.05 eV (about 0.5% of an ionisation energy), and in 1 a value changed by over 0.2 eV or only one search found the ion. Of 57 with a transition metal, 54 kept their ionisation energies and adiabatic affinity within 0.05 eV (about 0.5% of an ionisation energy), and in none a value changed by over 0.2 eV or only one search found the ion.", "check_in_a_second_code": "Psi4 1.11 repeated ωB97M-V's single points for 56 small molecules drawn at random, from its own first guess and with no search for the electronic state. Of 99 adiabatic ionisation energies and affinities, 88 agree within 0.02 eV (about 0.2% of an ionisation energy, or 1% of an affinity), and 9 differ by over 0.1 eV. In 8 of those Psi4's total energies are the higher, as they would be if it stopped in a higher state. The median difference is 0.3 meV. ", "doubts": ["Some of these results are doubtful; see the notes after them."], "ionisation": {"vertical_ionisation_energy": {"eV": {"ωB97M-V": 9.43, "PBE0-D3(BJ)": 9.21, "r²SCAN-D4": 8.74, "B2GP-PLYP-D3(BJ)": 9.73, "CCSD(T)": 9.48}, "agreement": "They agree on its sign, and span 0.99 eV (10% of ωB97M-V's).", "of_which_eV": {"spin–orbit": -0.01}}, "adiabatic_ionisation_energy": {"eV": {"ωB97M-V": 9.17, "PBE0-D3(BJ)": 8.89, "r²SCAN-D4": 8.58, "B2GP-PLYP-D3(BJ)": 9.45, "CCSD(T)": 9.33}, "agreement": "They agree on its sign, and span 0.87 eV (9% of ωB97M-V's).", "of_which_eV": {"zero-point": -0.07, "spin–orbit": 0.0}}, "the_ion's_relaxation_from_the_neutral's_structure_in_ωB97M-V_eV": -0.21, "the_orbital_that_is_emptied_in_ωB97M-V": {"percent_on": {"O 2p": 70, "Ni 3d": 15, "H 1s": 11}, "rms_radius_Å": 1.5, "without_that_electron_it_is_a": "doublet"}}, "attachment": {"vertical_electron_affinity": {"eV": {"ωB97M-V": 1.12, "PBE0-D3(BJ)": 1.03, "r²SCAN-D4": 0.98, "B2GP-PLYP-D3(BJ)": 1.26, "CCSD(T)": 1.28}, "agreement": "They agree on its sign, and span 0.30 eV (27% of ωB97M-V's).", "of_which_eV": {"spin–orbit": 0.0}}, "adiabatic_electron_affinity": {"eV": {"ωB97M-V": 1.55, "PBE0-D3(BJ)": 1.41, "r²SCAN-D4": 1.32, "B2GP-PLYP-D3(BJ)": 1.78, "CCSD(T)": 1.6}, "agreement": "They agree on its sign, and span 0.46 eV (30% of ωB97M-V's).", "of_which_eV": {"zero-point": 0.06, "spin–orbit": 0.0}}, "anion's_vertical_detachment_energy": {"eV": {"ωB97M-V": 1.83, "PBE0-D3(BJ)": 1.69, "r²SCAN-D4": 1.64, "B2GP-PLYP-D3(BJ)": 2.07, "CCSD(T)": 2.0}, "agreement": "They agree on its sign, and span 0.43 eV (23% of ωB97M-V's).", "of_which_eV": {"spin–orbit": 0.0}}, "the_ion's_relaxation_from_the_neutral's_structure_in_ωB97M-V_eV": -0.36, "the_extra_electron's_orbital_in_the_relaxed_anion_in_ωB97M-V": {"percent_on": {"Ni 3d": 69, "Ni 4s": 22, "O 2p": 5}, "rms_radius_Å": 1.2, "without_that_electron_it_is_a": "triplet"}}, "breaking": {"a_threshold_is": "The least energy that an electron has to bring, for two parts at rest in their lowest forms. An ion can appear later than that, since no barrier or rate of breaking is calculated, and attachment happens only at the molecule's resonances, which aren't calculated either. A negative threshold means that the step gives out energy. To break a bond into neutrals or an ion pair, an electron usually has to excite the molecule first, which can take several eV more than the energy given. Only the breaks that are listed were calculated, and another, such as one within a ligand or the loss of H2 or HX, may need less.", "breaks": [{"parts": [{"species": "Ni(OMe)", "name": "methoxonickel", "spins": {"Ni(OMe)": "doublet", "Ni(OMe)⁺": "triplet", "Ni(OMe)⁻": "triplet"}, "in_ωB97M-V_eV": {"adiabatic ionisation energy": 7.86, "adiabatic electron affinity": 1.14}}, {"species": "OCH3", "name": "methoxy radical", "spins": {"OCH3": "doublet", "OCH3⁺": "singlet", "OCH3⁻": "singlet"}, "in_ωB97M-V_eV": {"adiabatic ionisation energy, to OCH3⁺ (rearranged)": 7.17, "adiabatic electron affinity": 1.46}, "notes": ["OCH3⁺ has 1 stretched or broken C–H bond (1.89 Å) and 1 new O–H contact at a bonding distance (0.98 Å).", "In the search's def2-SVP, the lowest form with the neutral's bonds is a triplet 3.5 eV higher, which may not be a minimum."]}], "thresholds": [{"bond dissociation energy at 0 K": "Ni(OMe)2 → Ni(OMe) + OCH3", "eV": {"ωB97M-V": 3.57, "PBE0-D3(BJ)": 3.6, "r²SCAN-D4": 3.79, "B2GP-PLYP-D3(BJ)": 4.0, "CCSD(T)": 3.93}, "agreement": "They agree on its sign, and span 0.43 eV (12% of ωB97M-V's).", "of_which_eV": {"zero-point": -0.15, "spin–orbit": -0.01}}, {"dissociative ionisation": "e⁻ + Ni(OMe)2 → Ni(OMe)⁺ + OCH3 + 2 e⁻", "eV": {"ωB97M-V": 11.44, "PBE0-D3(BJ)": 11.35, "r²SCAN-D4": 11.48, "B2GP-PLYP-D3(BJ)": 11.62, "CCSD(T)": 11.76}, "agreement": "They agree on its sign, and span 0.41 eV (4% of ωB97M-V's).", "of_which_eV": {"zero-point": -0.16, "spin–orbit": 0.0}, "dissociation_energy_of_Ni(OMe)2⁺_into_these_in_ωB97M-V_eV": 2.26}, {"dissociative ionisation": "e⁻ + Ni(OMe)2 → Ni(OMe) + OCH3⁺ (rearranged) + 2 e⁻", "eV": {"ωB97M-V": 10.75, "PBE0-D3(BJ)": 10.96, "r²SCAN-D4": 11.23, "B2GP-PLYP-D3(BJ)": 11.18, "CCSD(T)": 11.07}, "agreement": "They agree on its sign, and span 0.48 eV (4% of ωB97M-V's).", "of_which_eV": {"zero-point": -0.04, "spin–orbit": -0.01}, "dissociation_energy_of_Ni(OMe)2⁺_into_these_in_ωB97M-V_eV": 1.58}, {"dissociative attachment": "e⁻ + Ni(OMe)2 → Ni(OMe)⁻ + OCH3", "eV": {"ωB97M-V": 2.43, "PBE0-D3(BJ)": 2.46, "r²SCAN-D4": 2.6, "B2GP-PLYP-D3(BJ)": 2.63, "CCSD(T)": 2.77}, "agreement": "They agree on its sign, and span 0.34 eV (14% of ωB97M-V's).", "of_which_eV": {"zero-point": -0.19, "spin–orbit": -0.01}, "dissociation_energy_of_Ni(OMe)2⁻_into_these_in_ωB97M-V_eV": 3.98}, {"dissociative attachment": "e⁻ + Ni(OMe)2 → Ni(OMe) + OCH3⁻", "eV": {"ωB97M-V": 2.11, "PBE0-D3(BJ)": 2.22, "r²SCAN-D4": 2.4, "B2GP-PLYP-D3(BJ)": 2.5, "CCSD(T)": 2.39}, "agreement": "They agree on its sign, and span 0.39 eV (18% of ωB97M-V's).", "of_which_eV": {"zero-point": -0.18, "spin–orbit": -0.01}, "dissociation_energy_of_Ni(OMe)2⁻_into_these_in_ωB97M-V_eV": 3.66}, {"ion pair": "e⁻ + Ni(OMe)2 → Ni(OMe)⁻ + OCH3⁺ (rearranged) + e⁻", "eV": {"ωB97M-V": 9.61, "PBE0-D3(BJ)": 9.83, "r²SCAN-D4": 10.04, "B2GP-PLYP-D3(BJ)": 9.81, "CCSD(T)": 9.92}, "agreement": "They agree on its sign, and span 0.43 eV (4% of ωB97M-V's).", "of_which_eV": {"zero-point": -0.07, "spin–orbit": -0.01}}]}], "notes": ["In ωB97M-V the lowest dissociative ionisation here is e⁻ + Ni(OMe)2 → Ni(OMe) + OCH3⁺ (rearranged) + 2 e⁻, at 10.75 eV. It's the lowest in the other methods too.", "Of the thresholds given, the lowest whose ion keeps its own bonds is e⁻ + Ni(OMe)2 → Ni(OMe)⁺ + OCH3 + 2 e⁻, at 11.44 eV.", "In ωB97M-V the lowest dissociative attachment here is e⁻ + Ni(OMe)2 → Ni(OMe) + OCH3⁻, at 2.11 eV. It's the lowest in the other methods too."]}, "structures": [{"species": "Ni(OMe)2", "spin": "triplet", "⟨S²⟩_in_ωB97M-V": 2.01, "spins_relaxed": ["singlet", "triplet"], "electronic_energies_of_other_low_spins_over_this_one_eV": {"singlet": {"ωB97M-V": 0.55, "PBE0-D3(BJ)": 0.48, "r²SCAN-D4": 0.42, "B2GP-PLYP-D3(BJ)": 0.58, "note": "This is a mixture of spins (⟨S²⟩ is 1.01 in ωB97M-V), so the pure singlet's gap may differ much. It's probably about twice as large."}}, "starts_relaxed": {"by the learned potential": 38, "by DFT": 3}, "in_ωB97X-D3(BJ)": {"parts": [{"part": "Ni", "count": 1, "Hirshfeld_charge_e": 0.45, "Hirshfeld_spin": 1.53}, {"part": "OMe", "count": 2, "distances_Å": {"Ni–O": 1.713}, "Hirshfeld_charge_e": -0.23, "Hirshfeld_spin": 0.24}], "angles_degrees": {"O–Ni–O": [180]}, "zero_point_energy_eV": 2.256, "atoms_Å": "Ni 0.000 0.000 0.000; C 2.182 -1.923 -0.524; O 0.906 -1.435 -0.235; H 2.252 -2.978 -0.235; H 2.393 -1.848 -1.597; H 2.956 -1.366 0.019; C -2.174 1.934 0.522; O -0.902 1.437 0.233; H -2.962 1.271 0.145; H -2.308 2.047 1.605; H -2.304 2.919 0.059"}}, {"species": "Ni(OMe)2⁺", "spin": "quartet", "⟨S²⟩_in_ωB97M-V": 3.77, "spins_relaxed": ["doublet", "quartet"], "electronic_energies_of_other_low_spins_over_this_one_eV": {"doublet": {"ωB97M-V": 0.01, "PBE0-D3(BJ)": 0.14, "r²SCAN-D4": 0.22, "B2GP-PLYP-D3(BJ)": -0.07, "note": "This is a mixture of spins (⟨S²⟩ is 1.64 in ωB97M-V), so the pure doublet's gap may differ much."}}, "starts_relaxed": {"by the learned potential": 44, "by DFT": 5}, "in_ωB97X-D3(BJ)": {"parts": [{"part": "Ni", "count": 1, "Hirshfeld_charge_e": 0.66, "Hirshfeld_spin": 1.61}, {"part": "OMe", "count": 1, "distances_Å": {"Ni–O": 1.751}, "Hirshfeld_charge_e": 0.22, "Hirshfeld_spin": 0.77}, {"part": "OMe", "count": 1, "distances_Å": {"Ni–O": 1.699}, "Hirshfeld_charge_e": 0.12, "Hirshfeld_spin": 0.62}], "angles_degrees": {"O–Ni–O": [169]}, "zero_point_energy_eV": 2.186, "atoms_Å": "Ni 0.000 0.000 0.000; C 2.309 -1.826 -0.343; O 1.094 -1.205 -0.647; H 2.101 -2.904 -0.280; H 2.974 -1.692 -1.206; H 2.753 -1.456 0.582; C -1.724 2.252 0.688; O -1.265 0.918 0.666; H -1.707 2.593 1.728; H -1.120 2.902 0.051; H -2.765 2.243 0.351"}}, {"species": "Ni(OMe)2⁻", "spin": "doublet", "⟨S²⟩_in_ωB97M-V": 0.77, "spins_relaxed": ["doublet", "quartet"], "starts_relaxed": {"by the learned potential": 24, "by DFT": 4}, "in_ωB97X-D3(BJ)": {"parts": [{"part": "Ni", "count": 1, "Hirshfeld_charge_e": -0.01, "Hirshfeld_spin": 0.92}, {"part": "OMe", "count": 2, "distances_Å": {"Ni–O": 1.825}, "Hirshfeld_charge_e": -0.49, "Hirshfeld_spin": 0.04}], "angles_degrees": {"O–Ni–O": [180]}, "zero_point_energy_eV": 2.192, "atoms_Å": "Ni 0.000 0.000 0.000; C 1.388 -1.880 -1.577; O 1.268 -1.267 -0.343; H 1.600 -1.173 -2.403; H 2.223 -2.610 -1.572; H 0.485 -2.443 -1.882; C -1.380 1.891 1.572; O -1.266 1.269 0.343; H -1.588 1.192 2.405; H -0.475 2.457 1.867; H -2.214 2.622 1.566"}}], "notes_on_the_results": {"doubts": ["ωB97M-V is 0.36 eV from CCSD(T) for Ni(OMe)2 → Ni(OMe) + OCH3, so the main value is unsure.", "The methods disagree on the spin of Ni(OMe)2⁺: the doublet is lower in B2GP-PLYP-D3(BJ), by up to 0.07 eV. The relaxed Ni(OMe)2⁺ is taken as the quartet in every method.", "In the reference determinant of B2GP-PLYP-D3(BJ), Ni(OMe)2⁻ is a mixture of spins (⟨S²⟩ is 1.02, against 0.75 for a pure doublet), which makes B2GP-PLYP-D3(BJ) less sure.", "In the reference determinant of CCSD(T), Ni(OMe) is a mixture of spins (⟨S²⟩ is 1.41, against 0.75 for a pure doublet), which makes CCSD(T) and B2GP-PLYP-D3(BJ) less sure.", "In B2GP-PLYP-D3(BJ), Ni(OMe) slid away from the electronic state that it started in.", "The methods disagree on the spin of Ni(OMe)⁻: the singlet is lower in B2GP-PLYP-D3(BJ), by up to 0.29 eV. The relaxed Ni(OMe)⁻ is taken as the triplet in every method.", "In ωB97M-V and CCSD(T), Ni(OMe)⁻ slid away from the electronic state that it started in.", "In ωB97M-V, Ni(OMe)2⁺ at the neutral's structure is a mixture of spins (⟨S²⟩ is 1.47, against 0.75 for a pure doublet), and no energy is corrected for that.", "In the reference determinant of B2GP-PLYP-D3(BJ), Ni(OMe)2⁻ at the neutral's structure is a mixture of spins (⟨S²⟩ is 1.11, against 0.75 for a pure doublet), which makes B2GP-PLYP-D3(BJ) less sure."]}, "run_times": ["search over shapes, conformers and spins, with the learned potential OrbMol-v2, 2 runs (6 to 11 atoms): 24 to 25 s each on 4 vCPUs (AMD EPYC).", "ωB97X-D3(BJ) relaxations of a neutral species, with its vibrations, and its single points in four functionals and with spin–orbit coupling, and its ions at that structure, its Hartree–Fock orbitals and its dipole in small fields, in PySCF, 3 runs (5 to 11 atoms): 64 to 2,468 s each on 4 vCPUs (AMD EPYC, Intel Xeon).", "CCSD(T) in a quadruple-zeta basis, in PySCF, 6 runs (11 atoms): 1,326 to 2,443 s each on 16 vCPUs (AMD EPYC, Intel Xeon).", "search over the ions' shapes, conformers and spins, with the learned potential OrbMol-v2, 3 runs (5 to 11 atoms): 34 to 37 s each on 4 vCPUs (AMD EPYC, Intel Xeon).", "ωB97X-D3(BJ) relaxations of a cation, with its vibrations, and its single points in four functionals and with spin–orbit coupling, in PySCF, 3 runs (5 to 11 atoms): 71 to 1,578 s each on 4 vCPUs (AMD EPYC, Intel Xeon).", "ωB97X-D3(BJ) relaxations of an anion, with its vibrations, and its single points in four functionals and with spin–orbit coupling, in PySCF, 3 runs (5 to 11 atoms): 70 to 3,061 s each on 4 vCPUs (AMD EPYC, Intel Xeon).", "CCSD(T) in a quadruple-zeta basis, in PySCF, 6 runs (6 atoms): 326 to 489 s each on 8 vCPUs (AMD EPYC, Intel Xeon).", "CCSD(T) in a quadruple-zeta basis, in PySCF, 3 runs (5 atoms): 11 to 30 s each on 4 vCPUs (AMD EPYC)."]}